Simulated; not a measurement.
{"formula": "MgIr3Ga2", "space_group": "P4/mmm", "property": "surface energy and work function", "of": {"face": "(0 0 1)", "termination": "half a plane of Ir, with Ga at 1.55 Å beneath it as cut"}, "method": {"name": "r²SCAN on a slab", "program": "dft", "known_error": "In our r²SCAN tests, work functions were 0.2 eV too low on average and up to 0.7 (37 faces of 16 crystals), and five elements' mean surface energies within 21% of measurement; compounds' are untested."}, "notes": ["The surface stress is rough: in our test on one face of a metal, it went from 0.8 to 1.9 N/m with the mesh and the thickness.", "The cut leaves half of one plane on each side, and a face that ends in a whole plane can have very different values.", "The slab is bare and stoichiometric. A learned potential (PET-OMat) chose its cut and starting positions, from which r²SCAN relaxed it. A reconstruction may have been missed, and no other thickness was tried.", "The values leave out spin–orbit coupling."], "structure": {"cell": {"a": 3.039, "c": 9.136}, "sites": [["Mg", "1a", 0, 0, 0], ["Ir", "1d", 0.5, 0.5, 0.5], ["Ir", "2h", 0.5, 0.5, 0.1779], ["Ga", "2g", 0, 0, 0.3306]], "relaxed_in": "r²SCAN", "starting_structure": "a calculated one from the Alexandria database", "slab": {"atoms": 24, "thickness_A": 18.3, "surface_cell": {"a": 3.04, "b": 6.08, "gamma": 90.0}}}, "values": {"surface_energy_J_per_m2": 2.34, "work_function_eV": 4.2, "tensile_surface_stress_averaged_over_directions_N_per_m": 1.3, "outer_atoms_move_out_from_slab_middle_A": {"Ir": -0.23}}, "ground_state": {"method": "r²SCAN", "program": "dft", "energy_above_hull_meV_per_atom": 16, "magnetic_order": "none"}, "notes_on_the_results": {"notes": ["The cut breaks 43.3 Ir–Ga (2.65 Å), 21.7 Ir–Ir (2.94 to 3.04 Å) and 10.8 Ga–Ga (3.10 Å) bonds per nm², for the two new faces together.", "Another cut of this face gives 2.24 J/m², as the mean of its two sides."]}, "run_times": {"this_property": ["The learned potential PET-OMat, first guess at the structure, which DFT may not use (6 atoms): 8 s on 4 vCPUs (AMD EPYC).", "The learned potential PET-OMat, screening and relaxations of candidate slabs, 3 runs (at most 112 atoms): from 17 s (1 face) to 2.4 min (14 faces) on 16 vCPUs (Intel Xeon), summing to 3.3 min.", "r²SCAN relaxation in a fixed cell, 4 runs (cell with vacuum): from 14 s (12 atoms, 144 k-points, 4 steps) to 80 s (60 atoms, 36 k-points, 5 steps) on 16 vCPUs, summing to 2.5 min.", "r²SCAN single point, 5 runs: from 15 s (12 atoms, 1,782 k-points) to 2.0 min (60 atoms, 81 k-points, cell with vacuum) on 16 vCPUs, summing to 3.6 min.", "r²SCAN single point, 3 runs: from 16 s (6 atoms, 2,592 k-points) to 40 s (6 atoms, 2,790 k-points) on 4 vCPUs (AMD EPYC), summing to 92 s.", "Together these used 2.6 vCPU-hours.", "These runs were for 4 cuts of its faces together."]}}